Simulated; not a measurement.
{"formula": "HgIn2PaBr6", "space_group": "C2", "property": "magnetic ground state among collinear orders", "method": {"name": "r²SCAN+rVV10", "program": "dft", "known_error": "On compounds of Ce, Yb and the actinides in our tests, it told rightly whether a magnet has a net moment or is an antiferromagnet in 29 of 41, and gave moments to 30 of 43 that have no magnetic order. Its competing phases and elements may have used any of our builds. Put on one zero, their energies agreed within 0.13 meV per atom in nine of ten, but about one magnetic run in fifty ended in another state."}, "notes": ["The moments are spins alone, and a site's is that within a sphere whose radius is about 0.4 of its atom's shortest bond.", "The values with spin–orbit coupling rest on a further run, with no atom moved and the spins started along c. All the others leave it out.", "Few compounds of Pa have been made, so a missing competing phase is likelier than usual.", "A partly filled 5f shell has several states in r²SCAN, and a calculation can end in one that is up to 0.1 eV per atom above the lowest, with another gap and another ranking of the magnetic orders.", "The moments on protactinium are the spins alone, without the orbital moment, which opposes the spin and is usually as large or larger. The real moments on protactinium, and their order, may be quite different, or they may vanish.", "r²SCAN puts the filled 5f levels of protactinium too high and the empty ones too low, so the real gap may be much wider than r²SCAN's, as it was by 1.5 to 2 eV in our tests of three dioxides.", "The ground state's two gaps alone don't show whether spin–orbit coupling has inverted the bands."], "caution": "Some of these results are doubtful; see the notes after them.", "values": {"magnetic_order": "ferromagnetic", "kind_of_order_is_decided_in_this_method": false, "net_moment_μB_per_formula_unit": 1.0, "magnetisation_T": 0.036, "site_moments_μB": {"Pa": 0.96}, "with_spin_orbit": {"sizes_of_spin_moments_μB": {"Pa": 0.88}, "net_spin_moment_μB_per_formula_unit": 0.93}, "without_it_on_the_same_k_points": {"sizes_of_spin_moments_μB": {"Pa": 0.96}, "net_spin_moment_μB_per_formula_unit": 1.0}, "list_of_orders": [{"order": "spins opposed in all of the Pa–Pa pairs at 6.91 Å, all at 7.00 Å and all at 7.39 Å", "energy_meV_per_magnetic_atom": -0.4}, {"order": "spins opposed in none of the Pa–Pa pairs at 6.91 Å, none at 7.00 Å and all at 7.39 Å", "energy_meV_per_magnetic_atom": 0.0}, {"order": "parallel spins", "energy_meV_per_magnetic_atom": 0}, {"order": "spins opposed in none of the Pa–Pa pairs at 6.91 Å, all at 7.00 Å and none at 7.39 Å", "energy_meV_per_magnetic_atom": 0.1}]}, "structure": {"cell": {"a": 8.201, "b": 11.086, "c": 7.38, "beta": 105.13}, "sites": [["Hg", "2a", 0, 0, 0], ["In", "4c", 0.1797, 0.5002, 0.039], ["Pa", "2b", 0, 0.7494, 0.5], ["Br", "2b", 0, 0.5002, 0.5], ["Br", "2b", 0, 0.9992, 0.5], ["Br", "4c", 0.188, 0.2587, 0.2233], ["Br", "4c", 0.1893, 0.7408, 0.231]], "relaxed_in": "r²SCAN+rVV10", "starting_structure": "a calculated one from the Alexandria database"}, "ground_state": {"method": "r²SCAN+rVV10", "program": "dft", "energy_above_hull_meV_per_atom": 36}, "notes_on_the_results": {"notes": ["By their coarse meshes of k-points, the list's energies can be several meV off.", "The lowest orders that were compared lie within 1 meV per magnetic atom of each other, so in this method the crystal would order only below about 10 K, if at all, unless other pairs of spins couple more strongly.", "The crystal's relaxation began in space group P1 with 10 atoms in the primitive cell, and ended within 0.03 Å of the higher symmetry of space group C2.", "The magnetic order is undecided, since the lowest states are too close to rank with confidence. One of them has opposed spins and no net moment, and the values are for another.", "This is the lowest state, but for one that is told of below, found from 13 collinear starts. The list's distances and energies, per Pa, are from rougher runs with fewer k-points, on the structure to which parallel spins first relaxed. With the two compared states relaxed and with the full k-points, the best other state lies 0.2 meV per Pa higher. The list leaves out further states, from +0.1 up.", "An earlier run with moments ended about 12 meV per atom below the ground state that is given, in a state of the electrons that the final runs didn't find again. So the crystal's energy is probably too high by about that, and the differences between its magnetic orders are in doubt."]}}